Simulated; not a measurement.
{"series": "Capture at the (-1/-2) level of O_As in zinc-blende GaAs, alone and with a neighbouring defect", "what_changes": "the neighbour", "about": "These values are gathered from the members' own records, and the series may have further members that aren't given here. A pair of members is compared in the methods that have both. The methods disagree on it if two put it in opposite orders, each by more than any stated margin, and it's otherwise too close to tell if one is within that margin. Signs are counted likewise. A percentage is null where the mean size is within the margin. Agreement between methods doesn't show that they're right.", "quantities": [{"quantity": "the level above the valence band, in eV", "methods_and_checks": ["DFT, in supercells of 120 to 224 sites, with the screened hybrid HSE06, r²SCAN with 1/ε∞ of exact exchange (DD-r²SCAN), the middle-range hybrid HISS and plain r²SCAN. Each has its own band edges and its own curves, along the line between the two charges' minima. A small v is a vacancy. HSE06's levels passed their lab check, missing 55 measured ones, mostly in Si, Ge and GaN, by 0.13 eV on average (10% of the gap), while HISS's and r²SCAN's failed it. HSE06's differences within a host missed by 0.14 eV, nearly their own mean size, its only three in oxides were about 0.4 eV too shallow, and no gate oxide or silicon nitride was checked."], "members": [{"member": "O_As–v_As", "note": "-1 is never the stable charge. Its own record has further notes. The search for starts, in HSE06 or r²SCAN, met a state well under its own lowest O_As–v_As(-1), at this charge or another, in which the host had rearranged further or another defect had formed. That state wasn't taken as a start. The search for starts, in HSE06 or r²SCAN, met a state well under its own lowest O_As–v_As(-2), at this charge or another, in which the host had rearranged further or another defect had formed. That state wasn't taken as a start.", "HSE06": 1.06, "DD-r²SCAN": 1.07, "HISS": 1.3, "r²SCAN": 0.83}, {"member": "O_As–v_Ga", "HSE06": 0.49, "DD-r²SCAN": 0.52, "HISS": 0.7, "r²SCAN": 0.35}, {"member": "Be_Ga–O_As", "note": "-1 is never the stable charge. Its own record has further notes.", "HSE06": 0.99, "DD-r²SCAN": 1.0, "HISS": 1.25}, {"member": "Mg_Ga–O_As", "note": "It's outside the gap in r²SCAN.", "HSE06": 1.25, "DD-r²SCAN": 1.27, "HISS": 1.51, "r²SCAN": 1.03}, {"member": "O_As–Si_As", "note": "-1 is never the stable charge. Its own record has further notes.", "HSE06": 1.02, "DD-r²SCAN": 1.0, "HISS": 1.23, "r²SCAN": 0.81}]}, {"quantity": "the mean of the two charges' relaxation energies, in eV", "methods_and_checks": ["DFT, in supercells of 120 to 224 sites, with the screened hybrid HSE06, r²SCAN with 1/ε∞ of exact exchange (DD-r²SCAN), the middle-range hybrid HISS and plain r²SCAN. Each has its own band edges and its own curves, along the line between the two charges' minima. A small v is a vacancy. These missed their lab check: 20 in HSE06, mostly in GaN, were too large by 0.17 eV on average (53% of their mean), as an offset and not a factor, though changes within a host were good to 28%."], "members": [{"member": "O_As–v_As", "note": "-1 is never the stable charge. Its own record has further notes."}, {"member": "O_As–v_Ga"}, {"member": "Be_Ga–O_As", "note": "-1 is never the stable charge. Its own record has further notes. HSE06's, DD-r²SCAN's, HISS's and r²SCAN's rest on an extended curve."}, {"member": "Mg_Ga–O_As"}, {"member": "O_As–Si_As", "note": "-1 is never the stable charge. Its own record has further notes. HSE06's, DD-r²SCAN's, HISS's and r²SCAN's rest on an extended curve.", "HSE06": 0.75, "HISS": 0.87}]}, {"quantity": "the classical barrier to capturing an electron, in eV, where the level is in the gap and the curves give one under 2.5", "methods_and_checks": ["DFT, in supercells of 120 to 224 sites, with the screened hybrid HSE06, r²SCAN with 1/ε∞ of exact exchange (DD-r²SCAN), the middle-range hybrid HISS and plain r²SCAN. Each has its own band edges and its own curves, along the line between the two charges' minima. A small v is a vacancy. These missed their lab check: half of 16 in HSE06 were 0.12 to 2.3 eV where the measured activation energy is under 0.09, so a high one doesn't show that the real capture is slow."], "members": [{"member": "O_As–v_As", "note": "-1 is never the stable charge. Its own record has further notes.", "HSE06": 0.04, "DD-r²SCAN": 0.06, "HISS": 0.06, "r²SCAN": 0.07}, {"member": "O_As–v_Ga", "note": "HISS's rests on an extended curve."}, {"member": "Be_Ga–O_As", "note": "-1 is never the stable charge. Its own record has further notes."}, {"member": "Mg_Ga–O_As", "HSE06": 0.08, "DD-r²SCAN": 0.09, "HISS": 0.06}, {"member": "O_As–Si_As", "note": "-1 is never the stable charge. Its own record has further notes.", "HISS": 0.22, "r²SCAN": 0.33}]}, {"quantity": "the classical barrier to capturing a hole, in eV, where the level is in the gap and the curves give one under 2.5", "methods_and_checks": ["DFT, in supercells of 120 to 224 sites, with the screened hybrid HSE06, r²SCAN with 1/ε∞ of exact exchange (DD-r²SCAN), the middle-range hybrid HISS and plain r²SCAN. Each has its own band edges and its own curves, along the line between the two charges' minima. A small v is a vacancy. These missed their lab check: half of 16 in HSE06 were 0.12 to 2.3 eV where the measured activation energy is under 0.09, so a high one doesn't show that the real capture is slow."], "members": [{"member": "O_As–v_As", "note": "-1 is never the stable charge. Its own record has further notes. HSE06's rests on an extended curve."}, {"member": "O_As–v_Ga", "note": "HSE06's is 0.3 to 0.4, by where the extension begins. r²SCAN's rests on an extended curve."}, {"member": "Be_Ga–O_As", "note": "-1 is never the stable charge. Its own record has further notes. HSE06's, HISS's and r²SCAN's rest on an extended curve.", "HSE06": 0.04, "HISS": 0.05, "r²SCAN": 0.0}, {"member": "Mg_Ga–O_As", "note": "HSE06's, DD-r²SCAN's and HISS's rest on an extended curve."}, {"member": "O_As–Si_As", "note": "-1 is never the stable charge. Its own record has further notes. HSE06's, HISS's and r²SCAN's rest on an extended curve.", "HSE06": 0.07, "HISS": 0.09, "r²SCAN": 0.01}]}]}